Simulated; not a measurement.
{"formula": "CoSe2", "space_group": "Pa-3", "property": "phonon-limited electrical resistivity", "method": {"name": "An attempt at harmonic phonons and their coupling to the electrons by linear response in r²SCAN, without spin–orbit coupling, and then at the Boltzmann equation, whose result our own script scales to the converged plasma energy", "program": "dft", "known_error": "In our tests it gave 0.35 to 1.6 times the measured resistivities of 37 compounds, and typically 0.85 times."}, "notes": ["Spin fluctuations are left out, and if they are strong here they would add to the resistivity.", "The remaining notes are on the crystal's structure and ground state.", "A real form can lie above another if it is made at high pressure or temperature. DFT can also misrank two forms, as r²SCAN puts rutile above anatase, and hcp Co above bcc.", "Without a U, r²SCAN can turn an insulating sulfide or selenide with moments into a metal, as r²SCAN did GaV₄S₈ in our tests, though most such metals had no gap in HSE06 either.", "r²SCAN can give a metal moments that are too large, or that the real one lacks, and can choose the wrong order."], "caution": "Some of these results are doubtful; see the notes after them.", "structure": {"cell": {"a": 5.886}, "sites": [["Co", "4a", 0, 0, 0], ["Se", "8c", 0.381, 0.381, 0.381]], "relaxed_in": "r²SCAN", "starting_structure": "a measured one from the Crystallography Open Database"}, "values": {"resistivity_300K_microohm_cm": null}, "ground_state": {"method": "r²SCAN", "program": "dft", "energy_above_hull_meV_per_atom": 10, "magnetic_order": "ferromagnetic"}, "notes_on_the_results": {"notes": ["No value is given. The ground state has moments, which a run in PBEsol didn't keep, and this calculation is of the crystal without them.", "The run for the linear response has 3.3 times as many states at the Fermi level as the ground state's, so its coupling could be that of another state. Relaxed again, its volume is 4.1% smaller. The run's numbers follow all the same. They may be far off.", "The DFT code relaxed the crystal again in r²SCAN, where its volume is 4.1% smaller. Linear response gave its harmonic phonons and their coupling to the electrons, on a mesh that stands for a supercell 12 Å wide. The electrons' smearing of 0.4 eV, with which the phonons were calculated, can hide a weak charge-density wave. For the sums over the Fermi surface, the phonons and their coupling were interpolated onto a much denser mesh.", "By the Boltzmann equation, phonons give a perfect crystal 44.2 μΩ cm at 300 K.", "Carriers, in r²SCAN: a plasma energy of 3.66 eV, 0.86 states per eV per atom at the Fermi level, and a root mean square speed of 0.31 × 10⁶ m/s. The density of states is averaged over much less than 0.1 eV, and a mean over that range differs from it.", "Scattering: λ = 0.55, and λ_tr = 0.57 with each collision counted by how much it turns the current. Half of λ_tr comes from phonons under 20.3 meV. The lifetime, by Drude's formula, is 8.26 fs.", "In μΩ cm, the resistivity is 1207 λ_tr over the square of the plasma energy in eV, times 0.95 for how fully 300 K excites the phonons, and times 0.91 for the rest: the current favours the states that scatter least, and the bands change within kT of the Fermi level. With only the temperature and the phonons' excitation changed, as in Ziman's formula, it rises by 0.370% per K at 300 K, and falls to 5.92 μΩ cm at 77 K, where that formula errs high. Half of the resistivity at 77 K comes from phonons under 17.5 meV.", "The mean free path, weighted by the current, is 3.29 nm. A square wire 8 nm wide along an edge of the cubic cell would have 60.8 μΩ cm, if its walls scatter every electron diffusely. Wires in other directions may differ: in our two tests on cubic metals, they gave up to 7% more in NiAl, and about twice as much in ReO₃.", "By Drude's formula, the resistivity is scaled from the plasma energy on the Fermi surface's mesh to the converged one. The mean free path isn't scaled, and its change with the mesh isn't given. With an eighth of the points on the mesh for the Fermi surface, the resistivity comes out 4% lower, and the wire's differs by 2%. The full mesh's density of states is within 3% of the converged one. The phonons' own mesh wasn't refined.", "The remaining notes are on the crystal's structure and ground state.", "The crystal lies 10 meV per atom above another structure of this formula, one from the Materials Project in space group Pnnm.", "The Co ions lie on a symmetry axis and, by a rough count from the net moment, may have their d level partly filled, and no run started from a Jahn–Teller distortion that alternates from ion to ion. So r²SCAN could have missed a gap that needs such a distortion, or an order of the orbitals or charges."]}, "run_times": {"this_property": ["r²SCAN single point, 2 runs (12 atoms): 4 s (54 k-points) and 10 s (432 k-points) on 4 vCPUs (AMD EPYC).", "r²SCAN relaxation (12 atoms, 250 k-points, 5 steps): 8 s on 16 vCPUs (AMD EPYC).", "r²SCAN DFPT electron–phonon coupling with its ground state, Boltzmann resistivity and Eliashberg equations (12 atoms, 6×6×6 k-mesh, 2×2×2 q-mesh, 14×14×14 fine k- and q-mesh): 9.9 min on 60 vCPUs (Intel Xeon).", "Together these used 10 vCPU-hours."]}}